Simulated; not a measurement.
{"guest": "Br", "face": "IrSi(011)", "about": "Br in place of Ir, from the face inwards. That bears on whether it gathers at the face of a growing film of IrSi, or is buried in it. The face was cut from the crystal with a = 5.56, b = 3.29, c = 6.27 Å, with Si outermost.", "method": "Plane-wave PAW DFT in VASP 6.6.1, with its usual datasets at 450 eV. rev-vdW-DF2 made the structures, from the proposals of the learned potential PET-MAD. RPBE, BEEF-vdW and r²SCAN+rVV10 are single points on those, with all lengths scaled to each one's own lattice. The face is an ideal one, in a small cell with no other defect, and energies are electronic unless they say otherwise. The slab is Ir32Si32, 10.3 Å thick with its lowest 20 atoms held, in a cell of 0.79 nm² by 24.1 Å. Its k-mesh is 3×3 for structures and 4×4 shifted for energies, which are extrapolated from a Gaussian smearing of 0.2 eV, and have a dipole correction. The slab's runs have no spin, and each state was tested for a magnet from one start in rev-vdW-DF2. Against rev-vdW-DF2's, lengths are +0.6% in RPBE, +0.3% in BEEF-vdW, -0.5% in r²SCAN+rVV10. The guest is counted from HBr less ½ H2, in the gas, and the atom that it replaces from solid Ir, which needn't be in equilibrium with this compound.", "search": "One Ir atom was replaced in each of 3 of its planes. At each site, PET-MAD relaxed 32 starts up to 1.5 Å off the site, and DFT the lowest one or two that stayed within 2.4 Å of it and left the other atoms on theirs. Any structure in which whole planes of the film had slid was set aside, even if lower, since these values are for the unfaulted film. The guest may be lower between the atoms, on top of the face, or where a neighbour has filled the site, none of which is sought here, and nor is any barrier.", "known_errors": ["Our check against measurements, mostly quoted ones, had only lone atoms in pure metals, with no halogen and only two on a lattice site. It added the interstitials' zero-point energies. For the deepest H's energy against the enthalpy of solution in the bulk, in 14 cases (H), rev-vdW-DF2 was off by a mean 0.11 eV (24% of their mean size), and by 21% in the changes between them, which met our mark. The first figure is 42% in RPBE, 52% in BEEF-vdW and 23% in r²SCAN+rVV10. For the face's state against the deepest, beside the enthalpy of segregation, in 15 cases (C, S, Si and H), rev-vdW-DF2 was off by a mean 0.29 eV (23% of their mean size), and by 56% in the changes between them, which missed our mark. The first figure is 25% in RPBE, 25% in BEEF-vdW and 30% in r²SCAN+rVV10. Those on a lattice site were off by 0.70 eV (50%) and 0.75 eV (79%), against measurements that we had marked beforehand as weak.", "In random samples, the differences between a case's states and tops moved by a mean 0.01 eV (1% of their mean size) and at most 0.10 eV, in 174 cases, with two more k-points each way in rev-vdW-DF2. Lone atoms' formation energies then moved by a mean 0.01 eV (1% of their mean size) and at most 0.14 eV, in 171 cases. The Bader charges' grid wasn't tested.", "Our DFT code, a second code with its own datasets, differed on the energies between states and tops by a mean 0.02 eV (1% of their mean size) and at most 0.14 eV, in 122 cases, and in r²SCAN+rVV10 by a mean 0.02 eV (1% of their mean size) and at most 0.15 eV, in 122 cases. It didn't repeat the formation energies.", "On lattice sites, a larger slab moved those differences in rev-vdW-DF2 by a mean 0.11 eV (13% of their mean size) and at most 0.53 eV, in 18 cases, and the formation energies by a mean 0.09 eV (5% of their mean size) and at most 0.59 eV, in 20 cases.", "Between the atoms, a larger slab moved those differences in rev-vdW-DF2 by a mean 0.08 eV (4% of their mean size) and at most 0.37 eV, in 9 cases, and the formation energies by a mean 0.05 eV (4% of their mean size) and at most 0.20 eV, in 9 cases.", "With three times the starts, on the same potential, 1 of 119 states and 1 of 15 tops were new or over 0.05 eV lower."], "sites": [{"site_under_the_outermost_atoms_Å": 0.6, "the_guest_lies": "beside or over the vacancy, rather than in it", "formation_energy_eV": {"rev-vdW-DF2": -0.07, "RPBE": 0.64, "BEEF-vdW": 0.35, "r²SCAN+rVV10": 0.17, "range": "0.71 eV, 231% of their mean size", "signs": "differ"}, "energy_over_that_at_3.5_Å_eV": {"rev-vdW-DF2": -3.86, "RPBE": -3.89, "BEEF-vdW": -4.03, "r²SCAN+rVV10": -4.28, "range": "0.42 eV, 10% of their mean size", "signs": "agree"}, "in_rev-vdW-DF2": {"move_off_the_site_Å": 2.21, "height_over_the_clean_face's_outermost_atoms_Å": 1.27, "nearest_neighbours_Å": {"Si": [2.63], "Ir": [2.66]}, "bader_charge_e": -0.39, "largest_move_of_a_film_atom_Å": 0.32, "it_and_its_neighbours_Å": "Br 0.00 0.00 1.27; Si -0.16 -2.32 0.05; Ir 0.98 1.41 -0.76"}}, {"site_under_the_outermost_atoms_Å": 0.8, "outcome": "No minimum was found with the guest on that site. DFT's starts ended 2 with the guest over 2.4 Å from the site."}, {"site_under_the_outermost_atoms_Å": 3.5, "the_guest_lies": "in the site", "formation_energy_eV": {"rev-vdW-DF2": 3.79, "RPBE": 4.53, "BEEF-vdW": 4.37, "r²SCAN+rVV10": 4.45, "range": "0.74 eV, 17% of their mean size", "signs": "agree"}, "in_rev-vdW-DF2": {"move_off_the_site_Å": 0.67, "height_over_the_clean_face's_outermost_atoms_Å": -3.51, "nearest_neighbours_Å": {"Ir": [2.46], "Si": [2.53, 2.55, 2.6, 2.73, 2.78, 2.88]}, "bader_charge_e": -0.42, "largest_move_of_a_film_atom_Å": 0.74, "it_and_its_neighbours_Å": "Br 0.00 0.00 -3.51; Ir -1.39 -2.03 -3.54; Si 0.85 1.13 -5.61; Si 1.08 -2.03 -4.63; Si 2.33 0.06 -2.36; Si -2.53 -0.01 -4.54; Si -1.03 -1.10 -1.18; Si -0.10 2.69 -2.50"}}], "doubts": ["Some of these results are doubtful; see the notes after them."], "notes_on_the_results": {"doubts": ["The state at 0.6 Å isn't the lowest that was found. A structure with the guest over 2.4 Å from the site lies 0.31 eV lower, in rev-vdW-DF2 on the structures' mesh, and such structures weren't sought for themselves.", "The state at 3.5 Å has a whole plane of the film shifted sideways by 0.3 Å, so its energy may depend on the slab's size.", "The state at 3.5 Å isn't the lowest that was found. A structure with one of the film's atoms moved by over 1.5 Å lies 0.25 eV lower, in rev-vdW-DF2 on the structures' mesh, and such structures weren't sought for themselves."]}, "run_times": ["rev-vdW-DF2 single points on a crystal at several volumes in VASP, 2 runs (1 to 8 atoms): 359 to 931 s each on 16 vCPUs (AMD EPYC).", "RPBE single points on a crystal at several volumes in VASP, 2 runs (1 to 8 atoms): 35 to 225 s each on 16 vCPUs (AMD EPYC).", "BEEF-vdW single points on a crystal at several volumes in VASP, 2 runs (1 to 8 atoms): 226 to 875 s each on 16 vCPUs (AMD EPYC, Intel Xeon).", "r²SCAN+rVV10 single points on a crystal at several volumes in VASP, 2 runs (1 to 8 atoms): 80 to 589 s each on 16 vCPUs (AMD EPYC).", "a search with the learned potential PET-MAD, 4 runs (64 atoms): 46 to 111 s each on 16 vCPUs (AMD EPYC, Intel Xeon).", "rev-vdW-DF2 relaxation of a slab in VASP, with the learned potential PET-MAD choosing the steps, 9 runs (64 atoms): 606 to 1,887 s each on 16 vCPUs (AMD EPYC, Intel Xeon).", "rev-vdW-DF2 single point on a slab in VASP, with Bader's charges by critic2, 4 runs (64 atoms): 480 to 665 s each on 16 vCPUs (AMD EPYC, Intel Xeon).", "RPBE, BEEF-vdW and r²SCAN+rVV10 single points on a slab in VASP, 3 runs (64 atoms): 1,729 to 3,474 s each on 16 vCPUs (AMD EPYC).", "rev-vdW-DF2 test for spin in VASP, 3 runs (64 atoms): 1,241 to 1,574 s each on 16 vCPUs (AMD EPYC).", "rev-vdW-DF2 relaxation of a molecule, and its single points in four functionals, in VASP, 2 runs (2 atoms): 132 to 145 s each on 16 vCPUs (AMD EPYC)."]}